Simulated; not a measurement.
{"formula": "Cu3InTiSe4", "space_group": "P2_1/m", "property": "refractive index and optical absorption", "method": {"name": "r²SCAN by independent particles, moved to HSE06's gap, without excitons, local fields, phonons or spin–orbit coupling", "program": "dft", "known_error": "In our tests on 54 crystals with direct gaps over 1.2 eV, it missed the refractive index measured below the gap by 3% on average, while Abbe numbers were about a quarter too high, and absorption near the edge was often only half the measured."}, "notes": ["The onsets share the error of HSE06's gap. In our tests on nine compounds of Cu with an early transition metal, HSE06 was usually too wide, by 0.3 eV on average, and in two such oxides of Ag it was within 0.25.", "Coordinates of k are in the reciprocal axes of the conventional cell.", "The remaining notes are on the crystal's structure and ground state.", "r²SCAN puts Cu's and Ag's filled d levels too high, so such a compound's gap is typically 0.6 to 1.1 eV too narrow, and can close."], "caution": "The crystal's structure or ground state is in some doubt; see the notes after the results.", "structure": {"cell": {"a": 5.744, "b": 7.668, "c": 9.911, "beta": 108.41}, "sites": [["Cu", "2e", 0.1417, 0.25, 0.2961], ["Cu", "4f", 0.2781, 0.01, 0.4969], ["In", "2e", 0.0981, 0.25, 0.8882], ["Ti", "2e", 0.6359, 0.25, 0.2829], ["Se", "2e", 0.7827, 0.25, 0.0868], ["Se", "2e", 0.9807, 0.25, 0.507], ["Se", "4f", 0.3894, 0.5075, 0.2786]], "relaxed_in": "r²SCAN", "starting_structure": "a calculated one from the Open Quantum Materials Database"}, "values": {"refractive_index_at_long_wavelengths": 2.91, "electronic_permittivity": 8.45, "refractive_index_at_589_nm": 3.49, "refractive_index_at_589_nm_by_polarisation": {"nearly perpendicular to the ab plane": 3.35, "along b": 3.38, "at 3° from a": 3.73}, "birefringence_at_long_wavelengths": 0.258, "birefringence_at_589_nm": 0.377, "abbe_number": null, "onset_of_direct_absorption_at_1_per_μm_eV": 2.23, "onset_above_band_gap_eV": 0.38, "onset_of_direct_absorption_at_10_per_μm_eV": 2.43, "direct_absorption_at_589_nm_per_μm": 0, "efficiency_of_an_ideal_solar_cell_0.5_μm_thick_by_direct_absorption_percent": 14.3}, "ground_state": {"method": "r²SCAN", "program": "dft", "energy_above_hull_meV_per_atom": 105, "magnetic_order": "none"}, "notes_on_the_results": {"notes": ["Every transition is moved up by 0.73 eV, which makes the least direct gap 2.18 eV, as in HSE06. The band gap in HSE06 is 1.84 eV, and without phonons nothing is absorbed between the two.", "The transition across r²SCAN's least direct gap, at a point near k = (0.41, 0, 0.22), is forbidden or nearly so: its Kane energy 2|p|²/m is under 0.01 eV. The first transition at that point whose mean Kane energy is 1 eV or more lies 2.00 eV higher.", "Some polarisation reaches 1 per μm at 2.19 eV, and at 2.34 eV all of them do, a spread of 0.15 eV. The first polarisation lies along b and the last along c, 90° apart.", "Up to 9 eV, the mean ε₂, smoothed by 0.1 eV, has peaks of 11 at 3.0 eV and 7.5 at 6.3 eV.", "The mean index rises by 0.8125 from 656 to 486 nm, for an Abbe number of 3.1, which doesn't count, since the crystal absorbs at or near those wavelengths.", "Sunlight (AM1.5G) offers 18.5 mA/cm² above the band gap of 1.84 eV, of which a film 500 nm thick on a mirror, with no reflection at its front, absorbs 10.2 by direct transitions. With only the radiative loss of a perfect absorber with that gap, a film's efficiency would be 14.3%. With so indirect a gap a real film also absorbs with a phonon's help, as silicon does, and could be far more efficient.", "The remaining notes are on the crystal's structure and ground state.", "The crystal's relaxation moved far from the starting structure."]}, "run_times": {"this_property": ["HSE06 single point with band energies (18 atoms, 40 k-points, bands at 8 k-points): 44 s on 32 vCPUs (Intel Xeon).", "r²SCAN single point with independent-particle optics (18 atoms, 40 k-points, 233 bands, k·p interpolation between the k-points): 2.7 min on 4 vCPUs (Intel Xeon).", "r²SCAN single point with independent-particle optics (18 atoms, 40 k-points, 1 k-point for the optics, 37 empty bands): 81 s on 4 vCPUs (Intel Xeon).", "Together these used 40 vCPU-minutes."]}}